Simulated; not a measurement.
{"material": "amorphous Si₅₈Al₃₃B₉ oxide", "nominal_atomic_percent": {"Al": 11.83, "B": 3.23, "O": 64.16, "Si": 20.79}, "how_its_cells_were_made": "The learned potential PET-MAD-S 1.6 cooled 6 melts of about 100 atoms (starting temperature 4400 to 4500 K) at 120 K/ps, with its pressure corrected to DFT's, to 45% of their starting temperature, and then to 300 K in a few ps. VASP, in r²SCAN+rVV10 without spin, then relaxed each glass's atoms and volume at 0 K. Springs kept the hot anions from pairing. So fast a quench leaves more disorder than a real glass has, and the composition may really crystallise or unmix.", "cell": "Number 1 of 6. One cell's values scatter about the glass's.", "atoms_in_the_cell": {"Al": 11, "B": 3, "O": 63, "Si": 21}, "structure": {"method": "A learned potential's quench, last relaxed in r²SCAN+rVV10 by our DFT code.", "cubic_cell_side_angstrom": 10.955, "positions_angstrom": {"Al": [[5.52, 10.54, 4.09], [3.76, 2.55, 2.33], [6.4, 8.55, 8.49], [7.69, 0.79, 2.42], [0.08, 0.61, 0.28], [6.65, 0.35, 9.04], [5.83, 3.06, 7.47], [5.81, 2.31, 4.73], [6.54, 3.6, 2.08], [3.01, 5.69, 2.72], [7.61, 5.23, 3.96]], "B": [[3.52, 0.51, 5.8], [1.9, 2.54, 9.8], [1.2, 4.64, 5.99]], "O": [[4.83, 3.71, 6.22], [4.09, 2.75, 4.08], [7.75, 6.94, 4.25], [3.1, 1.03, 1.93], [8.43, 6.13, 9.6], [7.43, 10.32, 1.46], [6.1, 10.17, 7.64], [7.82, 2.42, 1.56], [1.38, 6.11, 8.64], [1.42, 6.32, 2.38], [2.99, 1.82, 9.59], [3.39, 9.82, 0.4], [6.36, 4.53, 8.55], [6.92, 5.38, 2.09], [1.56, 3.53, 8.93], [3.68, 5.34, 4.28], [10.4, 7.83, 9.17], [9.39, 8.88, 3.18], [3.57, 10.44, 8.88], [9.45, 2.2, 6.21], [8.66, 8.38, 0.06], [8.17, 10.78, 6.01], [6.87, 1.28, 10.49], [10.2, 7.47, 5.25], [6.35, 7.87, 1.07], [2.2, 9.65, 2.68], [7.6, 8.32, 7.22], [6.39, 1.06, 3.57], [9.09, 0.59, 3.36], [6.61, 3.72, 3.86], [8.8, 4.54, 5.03], [1.76, 8.22, 4.71], [2.05, 8.43, 9.55], [4.8, 0.7, 5.36], [4.74, 10.01, 2.68], [9.59, 1.43, 10.8], [10.81, 10.61, 1.65], [1.4, 5.95, 5.72], [1.18, 10.84, 10.13], [0.04, 4.22, 6.51], [3.08, 1.17, 6.93], [8.21, 3.61, 10.23], [0.27, 10.39, 4.28], [1.24, 2.45, 0.12], [2.5, 3.83, 2.19], [8.72, 4.25, 7.67], [8.02, 1.13, 8.24], [6.27, 9.33, 5.04], [0.96, 8.17, 7.13], [2.72, 10.61, 5.14], [6.87, 2.24, 6.25], [6.66, 9.57, 9.95], [2.06, 4.95, 10.94], [9.76, 6.26, 2.94], [5.75, 5.6, 10.78], [10.47, 6.53, 0.43], [10.93, 4.3, 1.58], [5.44, 7.13, 8.67], [2.21, 3.74, 5.79], [4.35, 6.35, 1.87], [5.25, 1.63, 8.4], [5.06, 3.14, 1.44], [3.81, 5.03, 8.96]], "Si": [[8.04, 4.66, 9.05], [2.22, 4.97, 9.33], [9.47, 3.83, 6.27], [3.72, 1.01, 8.4], [1.74, 9.75, 4.2], [8.21, 1.29, 6.67], [9.47, 7.2, 10.32], [0.95, 7.68, 8.65], [3.4, 10.4, 1.91], [8.16, 2.12, 10.89], [0.79, 7.44, 5.7], [1.4, 3.86, 1.0], [3.66, 3.99, 5.11], [7.1, 9.6, 6.36], [9.23, 7.47, 3.94], [10.11, 10.37, 3.09], [2.49, 9.91, 10.02], [5.26, 5.68, 9.27], [7.25, 9.08, 0.49], [5.81, 6.36, 1.28], [10.91, 5.94, 1.87]]}}, "density": {"method": "The volume that VASP's r²SCAN+rVV10 gave after the learned potential's quench.", "known_error": "It was 4% from the measured density (root mean square) in 45 oxide glasses and dense films.", "g_per_cm3": 2.43}, "thermal_conductivity": {"method": "Calculated by the harmonic theory of Allen and Feldman, in r²SCAN+rVV10 without spin, by our plane-wave PAW DFT code. That relaxed the cell's atoms again at its volume, to 0.003 eV/Å, and found its force constants by perturbation theory, at 500 eV and Γ. They were interpolated to 4×4×4 wavevectors, with the long-ranged forces of the Born charges. A mode's diffusivity sums its couplings to the others by the heat flux, and we gave that sum's delta function a Gaussian's standard deviation of 1.6 meV, which is four spacings of the lower half of the modes. The modes have Bose–Einstein statistics, and the structure is frozen at every temperature. Anharmonicity, the long free paths of sound waves, any electrons' heat and a film's interfaces are left out.", "known_error": "It usually reads low, and it failed its check on films. For about 55 bulk oxide glasses at room temperature, it gave a median 0.8 of the measured value, and 0.65 to 1.1 for eight in ten. About a quarter of those were measured as diffusivities, which we multiplied by our own heat capacities. For 19 oxide and nitride films the median was 0.8 too, but that range was 0.5 to 1.6, and it predicted the changes between one laboratory's films no better than assuming none. In–Zn and In–Ga–Zn oxides read 0.45 to 0.75, and no oxide of Hf or Zr could be checked. Other temperatures are nearly unchecked, and the cold values can be much lower still, as Si₃N₄'s was at 100 K.", "at_300_k_w_per_m_k": 0.939, "along_x_y_and_z_at_300_k_w_per_m_k": [0.925, 0.949, 0.944], "by_temperature_w_per_m_k": {"100 K": 0.451, "150 K": 0.637, "200 K": 0.77, "250 K": 0.867, "300 K": 0.939, "400 K": 1.04, "500 K": 1.1, "600 K": 1.14}}, "dielectric_response": {"method": "Perturbation theory in r²SCAN+rVV10 by our DFT code, on a shifted 2×2×2 mesh, with the ions' part from the harmonic modes at Γ. One soft mode can dominate that part in a cell.", "known_error": "These weren't themselves checked against measurements. In 356 oxide cells both constants were a median 2% above those of a method in VASP, whose static constant erred by about 25% against measured oxides. That one was 1.6 to 1.8 times too high for five of nine films with much La or Zr, and only 0.4 to 0.6 of the four highest measured constants, those of Nb₂O₅, SrTa₂O₆, LaLuO₃ and a bismuth borate.", "electronic_dielectric_constant": 2.32, "static_dielectric_constant": 4.93, "mean_born_charges_e": {"Al": 2.68, "B": 2.27, "O": -1.65, "Si": 3.21}}, "run_times": ["r²SCAN+rVV10 relaxation, perturbation theory with a field and Allen–Feldman sums in our DFT code (98 atoms): 311 s on 16 vCPUs (AMD EPYC)."]}